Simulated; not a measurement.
{"formula": "SrCuScSe2S", "space_group": "Cmcm", "property": "point defect", "of": {"defect": "Nd on Sr's site"}, "method": {"name": "HSE06 supercell at one k-point, with the atoms held where r²SCAN left them after a search in PBEsol, and corrected for its size, with the 4f electrons of Nd held in the core, as many as Nd³⁺ has", "program": "VASP 6.6.1, with our DFT code for the band gap and the permittivities, and pydefect 0.10.1 for the correction", "known_error": "This sort of defect wasn't checked systematically, but donors' levels deeper than 0.1 eV were 0.3 eV from measured ones on average, and anion vacancies' 0.5 eV; any level at which the 4f shell of Nd gains or loses an electron is missing, and so is any charge that needs one."}, "notes": ["Charges from +1 to −1 were calculated, in a supercell of 60 atoms whose images lie 9.9 Å apart. There, at one mean-value k-point, away from Γ, VASP relaxed ten defect structures with PBEsol, and then, with r²SCAN, the best at each charge that the defect held. A relaxation stops, often at its first step in the second functional, once it is predicted to gain under 4 meV more in the first or 8 meV in the second, and that gain is counted. One that runs out of steps may have up to 50 meV left. The size correction (after Kumagai and Oba) uses a static permittivity of 14 to 21 by axis.", "Only the nearest neighbours are listed, so longer bonds may be left out.", "A shallow level's depth isn't the hybrid's own, since the model takes its mass and permittivity from the study in r²SCAN.", "The remaining notes are on the crystal's structure and ground state.", "r²SCAN puts Cu's and Ag's filled d levels too high, so such a compound's gap is typically 0.6 to 1.1 eV too narrow, and can close."], "caution": "Some of these results are doubtful; see the notes after them.", "structure": {"cell": {"a": 3.935, "b": 13.292, "c": 9.914}, "sites": [["Sr", "4c", 0, 0.2606, 0.25], ["Cu", "4c", 0, 0.5253, 0.25], ["Sc", "4a", 0, 0, 0], ["Se", "8f", 0, 0.3635, 0.5564], ["S", "4c", 0, 0.9319, 0.25]], "relaxed_in": "r²SCAN", "starting_structure": "a calculated one from the Open Quantum Materials Database"}, "values": {"host_band_gap_eV": 1.62, "stable_charges": [1, 0], "further_charges_may_be_stable": true, "transition_levels": [{"charges": "+1/0", "above_valence_band_eV": 1.59, "below_conduction_band_eV": 0.03, "kind": "shallow donor"}]}, "ground_state": {"method": "r²SCAN", "program": "our DFT code", "energy_above_hull_meV_per_atom": 0, "magnetic_order": "none"}, "notes_on_the_results": {"notes": ["VASP then ran HSE06 on two of the defect's structures and on the perfect cell, with the atoms held. Those are the states that were stable in r²SCAN or might become so, and the hybrid hasn't tested any other charge. The valence-band top is the perfect cell's highest level, moved by r²SCAN's step from its k-point to the true top, and the gap of 1.6 eV is HSE06's by our DFT code.", "As the Fermi level rises through the gap, the defect's charge goes from +1 to 0. (+1/0) is shallow: no deeper state of its electron was found, and a hydrogen-like model with a calculated band mass of 0.64 free-electron masses binds it by roughly 0.028 eV. No negative state was found to be stable in the gap.", "Counting from the valence-band top, the study from r²SCAN's energies, in the same gap, has (+1/0) shallow, about 0.028 eV from the conduction-band bottom by a hydrogen-like model.", "At a charge of +1, it has 2 S at 2.92 Å, 6 Se at 3.13 to 3.31 Å and 1 Cu at 3.45 Å, where Sr had 2 S at 3.01 Å, 6 Se at 3.21 to 3.33 Å and 1 Cu at 3.52 Å.", "The 4f electrons of Nd are held in the core, so any band edge, level or trapping that they would bring is left out. At a charge of −1 the extra electrons spread widely from each of the search's usual starting structures that settled in PBEsol, whose conduction band lies too low. So four distorted starting structures were relaxed again at a k-point where that band lies 0.35 eV higher. None gave a settled structure with those electrons localised in the gap. A DX centre isn't ruled out."]}, "run_times": {"this_property": ["Our DFT code, r²SCAN single point (12 atoms, 48 k-points): 14 s on 4 vCPUs (Intel Xeon).", "Our DFT code, HSE06 single point with band energies (12 atoms, 81 k-points, bands at 1 k-point): 94 s on 16 vCPUs (AMD EPYC).", "Our DFT code, r²SCAN single point with band energies (12 atoms, 96 k-points, bands at 4 k-points): 33 s on 4 vCPUs (Intel Xeon).", "Our DFT code, r²SCAN DFPT Γ-point phonons, permittivity and Born charges with their ground state (12 atoms, 96 k-points, further k-points of its own for the field's response): 53 s on 16 vCPUs (AMD EPYC).", "pydefect, finite-size charge corrections, 10 runs: 2 to 3 s each on 4 vCPUs (AMD EPYC), summing to 24 s.", "Its runs, timed or not, include those on the perfect crystal, and the semilocal search for the defect's structures."]}}